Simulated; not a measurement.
{"formula": "Sr2Au3Zn4Bi", "space_group": "P-4m2", "property": "relaxed structure and formation energy", "method": {"name": "r²SCAN", "program": "dft", "known_error": "On alloys and other crystals with few anions or none in our tests, it missed measured formation enthalpies by 0.05 eV per atom and volumes by 1.5% on average. Its competing phases and elements may have used any of our builds. Put on one zero, their energies agreed within 0.13 meV per atom in nine of ten, but about one magnetic run in fifty ended in another state."}, "notes": ["A learned potential took the relaxation's first steps, and DFT finished it. No distortion of lower symmetry was looked for, except any that an order of spins or orbitals brings, so the crystal may be unstable against one.", "The values with spin–orbit coupling rest on a further run, with no atom moved. All the others leave it out.", "The hull is built from a list of measured and predicted phases of these elements, in the same method. Most of those were relaxed by a learned potential and then loosely by DFT, which in a few left the potential's cell as it was.", "In our tests the cohesive energies of 22 transition metals missed by 0.4 eV per atom on average, and a compound carries its elements' errors in proportion.", "Without spin–orbit coupling, which lowers free atoms of Tl, Pb, Bi and Po, the cohesive energy is too high.", "The states at the Fermi level are averaged over about 0.1 eV.", "A label such as Au1 counts that element's sites, in the structure's order.", "Our list of phases has no other structure of this formula, so none was compared."], "values": {"formation_energy_eV_per_atom": -0.489, "energy_above_hull_meV_per_atom": 82, "cohesive_energy_eV_per_atom": 2.69, "band_gap_eV": 0.0, "states_at_fermi_level_per_eV_per_atom": 0.39, "unenhanced_sommerfeld_coefficient_mJ_per_K2_per_mol_of_atoms": 0.91, "density_g_per_cm3": 9.13, "volume_Å3_per_atom": 22.49, "magnetic_order": "none", "formation_energy_with_spin_orbit_eV_per_atom": -0.49, "band_gap_with_spin_orbit_eV": 0.0, "states_at_fermi_level_with_spin_orbit_per_eV_per_atom": 0.43, "dimensions_of_bonding": 3, "is_polar": false, "nearest_neighbours_Å": {"Au–Zn": 2.52, "Zn–Bi": 2.79, "Sr–Zn": 3.42}, "neighbours": {"Sr": "8 Zn (4 at 3.42 and 4 at 3.48 Å), 7 Au (4 at 3.53, 2 at 3.58 and 1 at 3.69 Å) and 2 Bi at 3.58 Å", "Au1": "4 Zn at 2.79 Å, 4 Bi at 3.27 Å and 4 Sr at 3.58 Å [distorted cuboctahedron]", "Au2": "5 Zn (1 at 2.52 and 4 at 2.59 Å) and 5 Sr (4 at 3.53 and 1 at 3.69 Å)", "Zn1 and Zn2": "4 Au at 2.59 Å, 4 Zn at 3.27 Å and 4 Sr at 3.42 Å", "Zn3": "3 Au (1 at 2.52 and 2 at 2.79 Å), 2 Bi at 2.79 Å and 4 Sr at 3.48 Å", "Bi": "4 Zn at 2.79 Å, 4 Au at 3.27 Å and 4 Sr at 3.58 Å [distorted cuboctahedron]"}, "lowest_mixture_of_other_formulas": [{"formula": "SrAu4Zn9", "space_group": "I4/mcm", "share_of_atoms": 0.424, "formation_energy_eV_per_atom": -0.346, "structure_is_by_analogy": true}, {"formula": "Sr2Au6Zn3", "space_group": "R-3c", "share_of_atoms": 0.317, "formation_energy_eV_per_atom": -0.593, "structure_is_from": "the Materials Project"}, {"formula": "Sr2ZnBi2", "space_group": "Ibam", "share_of_atoms": 0.204, "formation_energy_eV_per_atom": -0.863, "structure_is_by_analogy": true}, {"formula": "Sr5AuBi3", "space_group": "P6_3/mcm", "share_of_atoms": 0.054, "formation_energy_eV_per_atom": -1.094, "structure_is_from": "our own calculations"}], "energy_above_that_mixture_meV_per_atom": 82}, "structure": {"cell": {"a": 4.625, "c": 10.511}, "sites": [["Sr", "2g", 0, 0.5, 0.2605], ["Au", "1a", 0, 0, 0], ["Au", "2g", 0, 0.5, 0.612], ["Zn", "1c", 0.5, 0.5, 0.5], ["Zn", "1d", 0, 0, 0.5], ["Zn", "2g", 0, 0.5, 0.852], ["Bi", "1b", 0.5, 0.5, 0]], "relaxed_in": "r²SCAN", "before_relaxation": {"source": "a calculated one from the Alexandria database", "space_group": "P-4m2", "cell": {"a": 4.576, "c": 11.08}, "sites": [["Sr", "2g", 0, 0.5, 0.2614], ["Au", "1a", 0, 0, 0], ["Au", "2g", 0, 0.5, 0.6213], ["Zn", "1c", 0.5, 0.5, 0.5], ["Zn", "1d", 0, 0, 0.5], ["Zn", "2g", 0, 0.5, 0.8516], ["Bi", "1b", 0.5, 0.5, 0]]}}, "notes_on_the_results": {"notes": ["The formation energy is relative to fcc Sr (ferromagnetic in r²SCAN, unlike the real metal; the moments lower that metal by about 8 meV per Sr atom), fcc Au, hcp Zn and rhombohedral Bi.", "No lower state came from starting with parallel spins."]}, "run_times": {"relaxation_and_ground_state": ["The learned potential PET-MAD, first guess at the structure, which DFT may not use (10 atoms): 15 s on 4 vCPUs (AMD EPYC).", "r²SCAN single point, 5 runs (10 atoms): from 13 s (144 k-points, light settings) to 23 s (384 k-points) on 4 vCPUs (AMD EPYC), summing to 99 s.", "r²SCAN relaxation, 2 runs (10 atoms): 17 s (384 k-points, 5 steps) and 22 s (192 k-points, 8 steps) on 16 vCPUs (AMD EPYC).", "r²SCAN single point with band energies (10 atoms, 196 k-points, bands at 121 k-points): 18 s on 16 vCPUs (AMD EPYC).", "r²SCAN single point with density of states (10 atoms, 147 k-points, 1,176-point k-mesh for the density of states): 22 s on 16 vCPUs (AMD EPYC).", "r²SCAN+SOC single point with density of states (10 atoms, 147 k-points, 1,176-point k-mesh for the density of states): 60 s on 16 vCPUs (AMD EPYC).", "Together these used 45 vCPU-minutes."]}}